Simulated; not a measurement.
{"formula": "BaPa(PO4)2", "space_group": "C2/c", "property": "Bader charges", "method": {"name": "r²SCAN, with Bader's analysis of the density", "program": "our DFT code", "known_error": "In our tests on over 100 crystals, our DFT code's and VASP's mean charges of an element differed by 0.01 e in the median, and by about 0.3 e at most, in perchlorates, where our DFT code's match a calculation with all the electrons."}, "notes": ["A Bader charge is not an oxidation state: in a salt it's usually smaller, and in an alloy it also counts how the atoms share the space.", "Our own script averages the atoms' charges, and gives any maximum of the density on a bond between two like atoms of a non-metal or metalloid to those atoms.", "The values leave out spin–orbit coupling.", "The remaining notes are on the crystal's structure and ground state.", "Few compounds of Pa have been made, so a missing competing phase is likelier than usual.", "A partly filled 5f shell has several states in r²SCAN, and a calculation can end in one that is up to 0.1 eV per atom above the lowest, with another gap and another ranking of the magnetic orders.", "r²SCAN puts the filled 5f levels of protactinium too high and the empty ones too low, so the real gap may be much wider than r²SCAN's, as it was by 1.5 to 2 eV in our tests of three dioxides.", "With spin–orbit coupling a gap in r²SCAN is usually too narrow, so it needn't be nearer the real one than the gap without.", "r²SCAN can choose the wrong magnetic order, or give one to a crystal that really has none."], "caution": "The crystal's structure or ground state is in some doubt; see the notes after the results.", "structure": {"cell": {"a": 12.696, "b": 5.417, "c": 9.562, "beta": 102.1}, "sites": [["Ba", "4c", 0.25, 0.25, 0], ["Pa", "4e", 0, 0.1837, 0.25], ["P", "8f", 0.09, 0.2623, 0.609], ["O", "8f", 0.0288, 0.1866, 0.9103], ["O", "8f", 0.1092, 0.4821, 0.1802], ["O", "8f", 0.1252, 0.2774, 0.4643], ["O", "8f", 0.1531, 0.0566, 0.7031]], "relaxed_in": "r²SCAN", "starting_structure": "a guess, made by putting other elements into another crystal's structure, and relaxing or resizing it with learned potentials"}, "values": {"mean_charges_e": {"Ba": 1.73, "Pa": 2.82, "P": 3.87, "O": -1.54}, "mean_basin_volumes_Å3": {"Ba": 24.2, "Pa": 16.4, "P": 2.7, "O": 14.3}}, "ground_state": {"method": "r²SCAN", "program": "our DFT code", "energy_above_hull_meV_per_atom": 0, "magnetic_order": "antiferromagnetic", "kind_of_order_is_decided_in_this_method": false}, "notes_on_the_results": {"notes": ["The remaining notes are on the crystal's structure and ground state.", "The ground state's moments on protactinium are the spins alone, without the orbital moments that spin–orbit coupling brings. The real moments on protactinium, and their order, may be quite different, or they may vanish.", "The magnetic order is undecided, since the lowest states are too close to rank with confidence.", "The gap depends on the order: in r²SCAN and on the same k-points, another state, with a net moment of 1.0 μB per formula unit, has a gap that is 0.11 eV narrower."]}, "run_times": {"this_property": ["Our DFT code, r²SCAN single point with Bader charges (24 atoms, 120 k-points, spin-polarised): 3.2 min on 16 vCPUs (Intel Xeon)."]}}